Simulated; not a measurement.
{"material": "amorphous Si₀.₆La₀.₄O₁.₈ on 4H-SiC", "family": "amorphous insulators on GaN and silicon carbide", "design": {"channel": "4H-SiC", "host": "Si", "guest": "La", "share": 0.4, "nitrogen": 0}, "what": "band alignment of amorphous Si₀.₆La₀.₄O₁.₈ on 4H-SiC(0001)", "method": "The line-up is the mean of 10 stacks in r²SCAN, and the insulator's edges are the median of 6 vibrating cells in dielectric-dependent PBE0. All were quenched with the learned potential PET-MAD. The channel's edges are HSE06's, with spin–orbit coupling. The code is our DFT code, but for the channel's lattice and spin–orbit shift and the permittivity, which are VASP's. The interfaces are abrupt, with no interlayer. A stack has a gap if r²SCAN gives it over 0.3 eV at its one k-point. The others are averaged in, and the barriers are unsound if they are the majority. The optical permittivity is from r²SCAN in VASP.", "check_against_measurements": {"summary": "Barriers for holes were compared with 18 photoemission values from three groups, mostly of simple oxides on GaN. A change of insulator within one group's values was 0.63 eV off, against 1.03 eV for predicting no change, but among the metal oxides alone it was hardly better than predicting no change. Barriers for electrons failed the same check (1.6 eV off, no better than no change), and oxynitrides, the interface's own dipole and the other properties are unchecked.", "properties": {"barrier for holes": {"bar": "missed, with an error in a change of 0.63 eV, where 0.5 was allowed and predicting no change gives 1.03", "least_change_taken_as_resolved": "0.65 eV"}}, "failed": {"barrier for electrons": "an error in a change of 1.63 eV, against a bar of 0.50 and 1.60 for predicting no change"}}, "known_limit": "Against 12 measured cases on GaN and SiC, ten of this method's conduction edges were within about 0.8 eV, as often high as low. MgO's was about 3 eV too low, and that of an oxide of Al and Ti 1.5 eV too high. So a change in the barrier for electrons between insulators was no better than predicting none.", "caveats": ["By our own rule, a cell is partly crystallised if its cations' strongest Bragg peak is over half a perfect crystal's. Glassy ones have 0.15 to 0.4 of it, and some lie between.", "The hybrid's gaps of these glasses can miss those of real films by about 2 eV either way. Silica's is 9.9 eV against a measured 8.9 (Afanas'ev and Stesmans, 2000), and MgO's barriers on GaN are 2.3 eV for holes and 0.1 for electrons, against a measured 1.2 and 2.8 (Supardan and colleagues, 2019)."], "against_photoemission": "This very pair wasn't compared. In the check's SiO₂ on 4H-SiC, the insulator's conduction edge over the channel's valence edge is 0.13 eV above one group's measured value, and the barrier for holes is 0.88 eV above one group's measured value. This design may miss by another amount.", "percent_of_stacks_with_a_gap": 100.0, "channel_gap_ev": 3.137, "values": {"electron_barrier_ev": 2.244, "hole_barrier_ev": 1.972, "insulator_gap_ev": 7.354, "density_g_cm3": 4.076, "optical_permittivity": 2.962}, "standard_errors_of_sampling": {"electron_barrier_ev": 0.11, "hole_barrier_ev": 0.109, "insulator_gap_ev": 0.047, "density_g_cm3": 0.04, "optical_permittivity": 0.028}, "partly_crystallised_but_counted_with_the_rest": {"stacks": "0 of 10", "cells_of_the_glass": "0 of 6"}, "definitions": "The barrier for holes is the channel's valence edge less the insulator's, and that for electrons is the insulator's conduction edge less the channel's. By our own rule, the glass's valence edge passes over one filled level for every 20 anions, which in oxides usually puts it 0.2 to 0.7 eV under the highest, and with nitrogen can put it further. Its conduction edge passes over up to as many empty levels that are spread over fewer than ten atoms.", "run_times": ["r²SCAN and HSE06 on the channel's crystal in our DFT code (8 atoms): 8 s on 16 vCPUs (Intel Xeon).", "melt, quench and vibrations of the glass with PET-MAD, 6 runs (112 atoms): 1,949 to 2,708 s each on 4 vCPUs (AMD EPYC).", "r²SCAN relaxation of the glass in our DFT code, 6 runs (112 atoms): 209 to 543 s each on 16 vCPUs (AMD EPYC).", "levels of the glass in our DFT code, once with HSE06 and twice with dielectric-dependent PBE0, 6 runs (112 atoms): 307 to 638 s each on 16 vCPUs (AMD EPYC).", "melt and quench of the insulator on the channel with PET-MAD, 10 runs (278 atoms): 649 to 1,363 s each on 16 vCPUs (AMD EPYC, Intel Xeon).", "r²SCAN relaxation of the stack in our DFT code, 10 runs (374 atoms): 213 to 959 s each on 16 vCPUs (AMD EPYC, Intel Xeon)."]}